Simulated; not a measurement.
{"formula": "La5Ga3", "space_group": "P4/ncc", "property": "a calculation that gave no result", "of": {"calculation": "magnetocrystalline anisotropy", "settings": {"functional": "r2SCAN", "self-consistent": false}}, "method": {"name": "magnetocrystalline anisotropy, for the crystal as relaxed in r²SCAN", "program": "dft"}, "caution": "The crystal's structure or ground state is in some doubt; see the notes after the results.", "structure": {"origin_choice": 2, "cell": {"a": 8.071, "c": 14.77}, "sites": [["La", "4c", 0.25, 0.25, 0.2132], ["La", "16g", 0.0631, 0.5884, 0.103], ["Ga", "4c", 0.25, 0.25, 0.0028], ["Ga", "8f", 0.1338, 0.8662, 0.25]], "relaxed_in": "r²SCAN", "starting_structure": "a measured one from the Crystallography Open Database"}, "ground_state": {"method": "r²SCAN", "program": "dft", "energy_above_hull_meV_per_atom": 0, "magnetic_order": "ferromagnetic", "kind_of_order_is_decided_in_this_method": false}, "notes_on_the_results": {"notes": ["The anisotropy is not settled, since the spins' response to spin–orbit coupling could not be solved.", "The remaining notes are on the crystal's structure and ground state.", "Learned potentials relaxed some other structures of this formula and put them higher, and DFT didn't calculate them, so one may still be lower.", "The magnetic order is undecided, since a rougher run with opposed spins, which are slight within the atomic spheres, ended near or below parallel spins and wasn't followed up. DFT often gives a metal weak moments that the real one lacks, so this one's may not be real."]}, "run_times": {"this_calculation": ["r²SCAN single point with force-theorem magnetic anisotropy, stopped by an error, 2 runs (32 atoms, 75 k-points, spin-polarised): 7.0 to 13 min each on 16 vCPUs (AMD EPYC)."]}}